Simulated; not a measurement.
{"formula": "MgSO4", "space_group": "Pnma", "property": "point defect", "of": {"defect": "interstitial Mg"}, "method": {"name": "HSE06 supercell at one k-point, with the atoms held where r²SCAN left them after a search in PBEsol, and corrected for its size", "program": "VASP 6.6.1, with our DFT code for the band gap and the permittivities, and pydefect 0.10.1 for the correction"}, "notes": ["Charges from +2 to 0 were calculated, in a supercell of 96 atoms whose images lie 10.9 Å apart. There, at one mean-value k-point, away from Γ, VASP relaxed eight defect structures with PBEsol, and then, with r²SCAN, the best at each charge that the defect held. A relaxation stops, often at its first step in the second functional, once it is predicted to gain under 4 meV more in the first or 8 meV in the second, and that gain is counted. One that runs out of steps may have up to 50 meV left. The size correction (after Kumagai and Oba) uses a static permittivity of 6.6 to 9.5 by axis.", "Only its likeliest places were calculated, so a lower one may have been missed. Only the nearest neighbours are listed, so longer bonds may be left out.", "The remaining notes are on the crystal's structure and ground state.", "The gap in r²SCAN is typically 20 to 30% too narrow, by our tests."], "caution": "Some of these results are doubtful; see the notes after them.", "structure": {"cell": {"a": 8.611, "b": 6.66, "c": 4.756}, "sites": [["Mg", "4a", 0, 0, 0], ["S", "4c", 0.1788, 0.25, 0.476], ["O", "4c", 0.1244, 0.25, 0.7728], ["O", "4c", 0.3529, 0.25, 0.4613], ["O", "8d", 0.1249, 0.0674, 0.3367]], "relaxed_in": "r²SCAN", "starting_structure": "a measured one from the Crystallography Open Database"}, "values": {"host_band_gap_eV": 7.84, "stable_charges": [2, 0], "further_charges_may_be_stable": true, "transition_levels": [{"charges": "+2/0", "above_valence_band_eV": 4.58, "below_conduction_band_eV": 3.27}]}, "ground_state": {"method": "r²SCAN", "program": "our DFT code", "energy_above_hull_meV_per_atom": 5, "magnetic_order": "none"}, "notes_on_the_results": {"notes": ["VASP then ran HSE06 on three of the defect's structures and on the perfect cell, with the atoms held. Those are the states that were stable in r²SCAN or might become so, and the hybrid hasn't tested any other charge. The valence-band top is the perfect cell's highest level, moved by r²SCAN's step from its k-point to the true top, and the gap of 7.8 eV is HSE06's by our DFT code.", "As the Fermi level rises through the gap, the defect's charge goes from +2 to 0. (+2/0) lies 4.58 eV above the valence-band top and 3.27 eV below the conduction-band bottom. It takes more than one electron at once (negative U), and there the charge +1 lies 0.60 eV higher. No negative state was found to be stable in the gap.", "Counting from the valence-band top, the study from r²SCAN's energies, in the same gap, has (+2/0) at 4.45 eV.", "At a charge of +2, it has 6 O at 2.05 to 2.30 Å. At a charge of 0, it has 4 O at 1.81 to 2.13 Å, and one O atom has moved 0.9 Å towards it.", "At a charge of 0, HSE06 leaves a force of 1.0 eV/Å, net of any in the perfect cell, on an atom, so that state might gain up to some tenths of an eV by relaxing.", "No run was made at a negative charge, since the search stops where PBEsol shows no level of the defect's own for more electrons, so such a state isn't ruled out.", "HSE06 often makes so wide a gap too narrow, by a few tenths of an eV or, in the widest, by over 2 eV, so levels may lie further from one edge or both than is given, and one just inside the true gap may be missed.", "The remaining notes are on the crystal's structure and ground state.", "The crystal lies 5 meV per atom above another structure of this formula, a measured one (COD 2300128) in space group Cmcm."], "on_the_method": {"known_error": "This sort of defect wasn't checked systematically, but donors' levels deeper than 0.1 eV were 0.3 eV from measured ones on average, and anion vacancies' 0.5 eV."}}, "run_times": {"this_property": ["Our DFT code, r²SCAN single point (24 atoms, 36 k-points): 7 s on 4 vCPUs (Intel Xeon).", "Our DFT code, HSE06 single point with band energies (24 atoms, 24 k-points, bands at 2 k-points): 49 s on 16 vCPUs (Intel Xeon).", "Our DFT code, r²SCAN single point with band energies (24 atoms, 90 k-points, bands at 4 k-points): 18 s on 4 vCPUs (Intel Xeon).", "Our DFT code, r²SCAN DFPT Γ-point phonons, permittivity and Born charges with their ground state (24 atoms, 36 k-points, further k-points of its own for the field's response): 1.9 min on 4 vCPUs (Intel Xeon 6975P-C).", "pydefect, finite-size charge corrections, 10 runs: 2 to 3 s each on 4 vCPUs (AMD EPYC), summing to 26 s.", "Its runs, timed or not, include those on the perfect crystal, and the semilocal search for the defect's structures."]}}